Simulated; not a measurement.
{"formula": "Mg(BH4)2", "space_group": "P4_2nm", "property": "Seebeck coefficient against doping and temperature", "of": {"carriers": "holes"}, "method": {"name": "Boltzmann equation at a constant relaxation time, on r²SCAN's bands with spin–orbit coupling", "program": "The DFT code and BoltzTraP2 26.3.1", "known_error": "In our only tests with gaps over 1 eV in r²SCAN, on three oxides and TiCoSb, whose gaps reach 2.2 eV, it fell short of all 14 measured coefficients, typically by a third."}, "notes": ["BoltzTraP2 interpolated the bands from 127 k-points that symmetry leaves distinct, and misses further points near the edges by about 1 meV.", "Each mass is that of one parabolic band with as many holes and the same conductivity or Seebeck coefficient.", "The values without an axis are for grains of all orientations side by side.", "While one sign of carrier conducts, the coefficient depends on how the relaxation time changes with energy, and not on its length. The second set of values has scattering in proportion to the density of states, which in doped crystals missed measurements by more, nearly always falling short, and sometimes had the wrong sign.", "Doping only moves the Fermi level in the static crystal's bands, which is crude at 10²¹ per cm³. Phonon drag and polarons are left out, and whether the crystal can be so doped or so heated isn't calculated.", "The remaining notes are on the crystal's structure and ground state.", "The gap in r²SCAN is typically 20 to 30% too narrow, by our tests."], "caution": "Some of these results are doubtful; see the notes after them.", "structure": {"cell": {"a": 5.79, "c": 5.61}, "sites": [["Mg", "2a", 0, 0, 0], ["B", "4c", 0.2358, 0.2358, 0.2617], ["H", "4c", 0.2253, 0.2253, 0.4759], ["H", "4c", 0.3751, 0.3751, 0.185], ["H", "8d", 0.0476, 0.2986, 0.1888]], "relaxed_in": "r²SCAN", "starting_structure": "a calculated one from the Materials Project"}, "values": {"net_doping_per_cm3": [1e+18, 1e+19, 1e+20, 1e+21], "seebeck_coefficient_microvolt_per_K": {"300 K": [738, 541, 350, 188], "600 K": [827, 629, 431, 235], "900 K": [856, 658, 459, 260]}, "seebeck_coefficient_with_scattering_by_density_of_states_microvolt_per_K": {"300 K": [593, 396, 206, 73], "600 K": [742, 544, 348, 171], "900 K": [808, 610, 412, 222]}, "seebeck_coefficient_by_axis_microvolt_per_K": {"a": {"300 K": [753, 555, 361, 184], "600 K": [824, 626, 427, 230], "900 K": [854, 656, 458, 259]}, "c": {"300 K": [719, 522, 335, 194], "600 K": [832, 634, 437, 243], "900 K": [858, 660, 461, 262]}}, "conductivity_over_relaxation_time_1e18_per_ohm_m_s": {"300 K": [0.009, 0.09, 0.87, 7.7], "600 K": [0.0062, 0.062, 0.62, 5.9], "900 K": [0.0049, 0.049, 0.48, 4.6]}, "conductivity_over_relaxation_time_by_axis_1e18_per_ohm_m_s": {"a": {"300 K": [0.0077, 0.077, 0.76, 7.1], "600 K": [0.0054, 0.054, 0.54, 5.1], "900 K": [0.0042, 0.042, 0.42, 4.0]}, "c": {"300 K": [0.012, 0.12, 1.1, 8.9], "600 K": [0.0078, 0.078, 0.78, 7.4], "900 K": [0.0062, 0.062, 0.62, 6.0]}}, "fermi_level_below_the_valence_band_top_eV": {"300 K": [-0.14, -0.08, -0.02, 0.05], "600 K": [-0.37, -0.25, -0.13, 0.0], "900 K": [-0.61, -0.43, -0.25, -0.07]}, "conductivity_mass_in_electron_masses": {"300 K": [3.1, 3.1, 3.2, 3.7], "600 K": [4.5, 4.5, 4.6, 4.8], "900 K": [5.8, 5.8, 5.8, 6.1]}, "seebeck_mass_in_electron_masses": {"300 K": [6.7, 6.7, 7.1, 8.6], "600 K": [6.6, 6.6, 6.6, 6.5], "900 K": [5.5, 5.5, 5.5, 5.3]}, "highest_power_factor_over_relaxation_time_1e10_W_per_m_K2_s": {"300 K": 27, "600 K": 32, "900 K": 32}, "doping_at_that_power_factor_per_cm3": {"300 K": 1e+21, "600 K": 1e+21, "900 K": 1e+21}, "seebeck_coefficient_at_that_power_factor_microvolt_per_K": {"300 K": 188, "600 K": 235, "900 K": 260}, "gap_of_these_bands_eV": 5.86}, "ground_state": {"method": "r²SCAN", "program": "dft", "energy_above_hull_meV_per_atom": 31, "magnetic_order": "none"}, "notes_on_the_results": {"notes": ["The bands have a gap of 5.86 eV, against a gap of 5.86 eV without spin–orbit coupling.", "Within 0.3 eV of their top, the valence bands have maxima at Γ (one valley), at R (2 valleys, 0.09 eV lower), at Γ (one valley, 0.25 eV lower) and at A (one valley, 0.27 eV lower). Valleys with a barrier of under 15 meV between them count as one.", "The highest power factor is sought among the dopings of 10¹⁷ to 10²¹ per cm³ that give the coefficient the carriers' own sign, and leave the Fermi level within 0.5 eV of the gap. At 300, 600 and 900 K it is still rising at one of those limits.", "The remaining notes are on the crystal's structure and ground state.", "The crystal lies 31 meV per atom above another structure of this formula, one from the Materials Project in space group I-4m2."]}, "run_times": {"this_property": ["r²SCAN+SOC single point with band energies, 3 runs (22 atoms, 48 k-points): from 6 s (bands at 16 k-points) to 9 s (bands at 109 k-points) on 16 vCPUs (AMD EPYC), summing to 24 s.", "BoltzTraP2, band interpolation and Boltzmann transport (22 atoms, 24 bands, 127 irreducible k-points): 9 s on 4 vCPUs (Intel Xeon).", "BoltzTraP2, band interpolation and search for valleys (22 atoms, 24 bands, 127 irreducible k-points): 3 s on 4 vCPUs (Intel Xeon).", "Together these used 7.2 vCPU-minutes."]}}